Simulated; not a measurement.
{"formula": "Rb2CaPbF6", "space_group": "Fm-3m", "property": "orbital make-up of the electronic states", "method": {"name": "r²SCAN, with Löwdin's projections of the states", "program": "our DFT code", "known_error": "In our tests on 61 crystals, our DFT code and VASP agreed within 0.05 eV on a centre and 1 point on a share nine times in ten, but another choice of orbitals often changes a share by 10 to 60% of itself, and typically moves a centre by 0.1 eV, or by 0.3 for an early metal's d and 0.7 for a metal's p."}, "notes": ["Our DFT code projects the states on free atoms' orbitals, made orthogonal by Löwdin's method, and our own script averages over energy, so counts and shares are approximate.", "A shell's centre is the mean energy of the middle 80% of its filled states, over all its element's atoms, and its marks are the means around their 10% and 90% points. Its count includes its share of the bonds, so a formally empty shell has one too.", "What a shell has below the lowest energy that is counted, as in the 2s bands of N, O and F, is left out, so its count can be short.", "Energies are from the valence-band top, and states are counted down to −12 eV, or −17 for Rb 4p and Pb 6s. A shell may have gaps between its marks, so its centre is a mean and needn't be a level. Weight in a distant band can pull a mark far out, and the centre too.", "The shares of the highest filled and the lowest empty state are means over any states that are degenerate with them. Those within 0.3 eV can differ, since a flatter band nearby can outweigh that state.", "The empty d shell of Ca is projected on for the shares, and not for the counts.", "The d shell of Ca is wide enough to take in part of the neighbours' states, so its weight in the filled states can be too high.", "These states are calculated without spin–orbit coupling, which would split Pb 6p and Rb 4p.", "The remaining notes are on the crystal's structure and ground state.", "Without spin–orbit coupling, the gap in r²SCAN of a halide of Tl or Pb is typically about 10% too narrow.", "With spin–orbit coupling a gap in r²SCAN is usually too narrow, so it needn't be nearer the real one than the gap without."], "caution": "Some of these results are doubtful; see the notes after them.", "structure": {"cell": {"a": 9.245}, "sites": [["Rb", "8c", 0.25, 0.25, 0.25], ["Ca", "4a", 0, 0, 0], ["Pb", "4b", 0.5, 0.5, 0.5], ["F", "24e", 0.2401, 0, 0]], "relaxed_in": "r²SCAN", "starting_structure": "a calculated one from the Alexandria database"}, "values": {"filled_shells": {"Rb 4p": {"electrons_per_atom": 6.0, "centre_eV": -9.47, "lower_mark_eV": -9.5, "upper_mark_eV": -9.4}, "Pb 6s": {"electrons_per_atom": 1.9, "centre_eV": -4.36, "lower_mark_eV": -6.6, "upper_mark_eV": -0.1}, "Pb 6p": {"electrons_per_atom": 0.7, "centre_eV": -3.6, "lower_mark_eV": -4.8, "upper_mark_eV": -3.1}, "F 2p": {"electrons_per_atom": 5.7, "centre_eV": -2.72, "lower_mark_eV": -3.6, "upper_mark_eV": -2.1}}, "shares_within_0.3_eV_of_the_valence_band_top_percent": {"F 2p": 59, "Pb 6s": 34, "Ca 3d": 3, "the rest": 4}, "shares_within_0.3_eV_of_the_conduction_band_bottom_percent": {"Pb 6p": 46, "F 2p": 8, "Pb 6s": 2, "Ca 3d": 1, "the rest": 44}, "shares_of_the_highest_filled_state_percent": {"F 2p": 62, "Pb 6s": 34, "the rest": 4}, "shares_of_the_lowest_empty_state_percent": {"Pb 6p": 41, "F 2p": 7, "Pb 6s": 3, "Ca 3d": 3, "the rest": 47}}, "ground_state": {"method": "r²SCAN", "program": "our DFT code", "energy_above_hull_meV_per_atom": 37, "magnetic_order": "none"}, "notes_on_the_results": {"notes": ["The highest energy at which Rb 4p holds most of the states is −9.36 eV, and the next band begins 2.60 eV above that.", "The rest of the states lies in shells that aren't named, such as most elements' outer s, or in no orbital, as between the atoms. At the conduction-band bottom it is so large that the named shells are a poor description. Most metals' empty p shells aren't projected on, so their neighbours' counts and shares take in part of that weight."]}, "run_times": {"this_property": ["Our DFT code, r²SCAN single point with density of states, 2 runs (10 atoms, 5×5×5 k-mesh, 11×11×11 k-mesh for the density of states): 6 to 9 s each on 16 vCPUs (Intel Xeon).", "Of these, the runs added for the analysis of the shells (methods run: r²SCAN) used 2.4 vCPU-minutes.", "Of these, the runs added for the analysis of the band edges (methods run: r²SCAN) used 96 vCPU-seconds.", "A calculation may also rest on runs that weren't added for it."]}}